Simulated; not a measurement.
{"formula": "La3NiAlS7", "space_group": "P6_3", "property": "a calculation that gave no result", "of": {"calculation": "a search for hops in a learned potential", "settings": {"ion": "S", "by": "interstitial"}}, "method": {"name": "a search for hops in a learned potential, for the crystal as relaxed in r²SCAN", "program": "UPET 0.3.1, and the DFT code"}, "notes": ["The remaining notes are on the crystal's structure and ground state.", "r²SCAN can choose the wrong magnetic order, or give one to a crystal that really has none."], "caution": "The crystal's structure or ground state is in some doubt; see the notes after the results.", "structure": {"cell": {"a": 10.134, "c": 6.13}, "sites": [["La", "6c", 0.1439, 0.3736, 0], ["Ni", "2a", 0, 0, 0.3053], ["Al", "2b", "1/3", "2/3", 0.4229], ["S", "2b", "1/3", "2/3", 0.7846], ["S", "6c", 0.0875, 0.2227, 0.5644], ["S", "6c", 0.0999, 0.579, 0.2793]], "relaxed_in": "r²SCAN", "starting_structure": "a calculated one from the Materials Project"}, "ground_state": {"method": "r²SCAN", "program": "dft", "energy_above_hull_meV_per_atom": 0, "magnetic_order": "antiferromagnetic"}, "notes_on_the_results": {"notes": ["No barrier is given for interstitial S, since the learned potential PET-OMat lets the extra S bond to another, as a neutral atom would and an ion wouldn't, so it may have missed the ion's own hops. So DFT had no sound path to calculate. The search ran in the learned potential PET-OMat, in a supercell of 48 atoms that repeats every 10.1 Å, with the crystal's lattice held. The interstitial and its saddles were then relaxed again in a cell of 288 atoms (17.6 Å), whose energies are given. The potential has no notion of charge. The interstitial can rest in several forms. Form A is spread out, with 3 S atoms off their sites in place of 2, whose sites span 3.41 Å. Form B, which is 0.14 eV higher, is at (0.08, 0.36, 0.48), with 3 La at 2.85 to 3.10 Å, 1 Al at 3.00 Å, 1 S at 2.09 Å and 1 more S at 2.70 Å. Form C, which is 0.02 eV higher, is a pair of S atoms 2.04 Å apart that share one S2 site. Form D, which is 0.21 eV higher, is at (0.37, 0.17, 0.10), with 2 La at 2.80 Å, 1 Al at 2.84 Å and 1 S at 2.06 Å. Form E, which is 0.28 eV higher, is a pair of S atoms 2.05 Å apart that share one S2 site. Form F, which is 0.30 eV higher, is at (0.11, 0.19, 0.32), with 1 Ni at 2.20 Å, 3 La at 2.87 to 3.33 Å, 1 S at 2.08 Å and 1 more S at 2.70 Å. Form G, which is 0.39 eV higher, is at (0.02, 0.39, 0.28), with 2 La at 2.70 to 2.86 Å and 1 S at 2.06 Å. Form H is 0.49 eV higher. Energies are counted from the interstitial's lowest form. The interstitial's lowest hops are one from form A to form B, in which 3 atoms move together, by 1.19, 1.07 and 0.77 Å, with its saddle at 0.26 eV; one from form D to form E, of 0.80 Å, at 0.28 eV; one from form A to form E, of 0.77 Å, at 0.28 eV; one from form B to form E, in which 2 atoms move together, by 1.24 and 0.80 Å, at 0.30 eV; one from form C to form F, in which 2 atoms move together, by 0.87 and 0.85 Å, at 0.32 eV. Of 80 candidate hops, 45 were followed to a saddle, and 19 of those proved to be several hops in a row. The search dropped 14 of the 80 beforehand, for lying over about 5 eV halfway or for sliding to another resting place. As the potential relaxes them, without DFT, the hops that it followed to a saddle cross the crystal along c at 0.37 eV. That figure doesn't count as a value. Every barrier, place, length and energy here, but the perfect crystal's, comes from structures that the learned potential relaxed and DFT didn't. In the supercell the potential has 0.38 eV for the saddle that limits its own easiest path, and on the same structures, with no atom moved, a second potential, MACE-MPA-0, has 0.32 eV.", "The remaining notes are on the crystal's structure and ground state.", "Without a U, the gap in r²SCAN of a compound with moments on an open d shell can be several times too narrow."]}, "run_times": {"this_calculation": ["The learned potential PET-OMat, relaxations and nudged elastic bands for an interstitial's hops, then single points of the smaller cell in MACE-MPA-0 (49 atoms, at least 45 paths, minima and saddles relaxed again with 289 atoms): 3.9 h on 16 vCPUs (AMD EPYC)."]}}